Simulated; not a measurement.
{"what": "The passage of one He atom from the gas through monolayer 1H-WS₂ with no defect.", "series": ["Gases through monolayer 1H-WS₂ with no defect (the gas changes)", "He through openings in monolayer 1H-WS₂ (the opening changes)", "He through sheets with no defect (the sheet changes)"], "method": "Plane-wave PAW DFT in VASP 6.6.1, with Gaussian smearing of 0.01 eV, and a correction of the energy for the cell's dipole. Structures, and every value that names no other method, are from r²SCAN+rVV10 on Γ alone, at its own lattice constant. Structures, paths and vibrations are on quicker settings (450 eV, coarser grids and softer datasets), and the values under energies are single points at 500 eV. At each minimum and top the next lower total moment was tried too. So was the next higher, if the free guest and the empty sheet have that much, if moments were opposed, or if the gap for turning a spin was under 1.2 eV. Where a low-lying state had two or more unpaired electrons on separate atoms, one start with those opposed was tried as well. The values of HSE06+D3(BJ), rev-vdW-DF2, RPBE+D3(0) are single points at those structures, from r²SCAN+rVV10's lowest spin state and any of another total within 0.4 eV, and not their own minima or saddles. HSE06's coarse exchange grid moves a helium atom's energy with its place, so each of its values counts from the lone atom at that same place. D3 is added by the library dftd3, with no three-body term. Each value under energies includes the change that r²SCAN+rVV10 gave on a shifted 2×2 k-mesh. The periodic cell is neutral, with one guest, and the sheet free-standing, with no substrate or field. Spin is collinear, with no spin–orbit coupling. Energies are static, with no zero-point or thermal terms, except where they say so.", "search": "The learned potential PET-MAD-S 1.6 proposed the structures. It relaxed the gas from 36 random places and turns within the sheet, each at a fixed height and within 2.0 Å of the cell's middle, and from ten above it. From 5 of the lowest of those in which the gas and the sheet stayed whole, it pulled the gas out to both sides, which gave 5 whole ways through. r²SCAN+rVV10 followed the lowest 2 unlike ones from end to end, by our own optimiser: each image was relaxed across the path, with a spring to its proposed place, and the saddles of any highest humps were then converged with no spring. A saddle's order was tested only in the gas's own vibrations. Minima were relaxed in r²SCAN+rVV10 with every atom free and the cell fixed. No way was tried on which the gas comes out in pieces or changes atoms with the sheet, and reactions weren't searched for, so a lower route or minimum may exist.", "lab_check": "This kind missed four of its five marks against measurements, in r²SCAN+rVV10, one of them only for want of two rates. The barriers out of bilayer silica's cage for Ar, Kr and Xe are 1% under, 11% over and 22% over those that we infer from release temperatures on Ru (Zhong et al., Adv. Funct. Mater. 29, 1806583), so their rise from Ar to Xe is 57% too steep. Ten wells on graphene are 19% deeper in all than values scaled from graphite's, and neon's twice as deep. Three wells' heights are within 4%. Of twelve measured limits on rates through perfect sheets, ten are met, and for two we have no rate. We found no measured barrier for a known vacancy, boundary or hole, so those are unchecked.", "known_errors": "The search can miss a lower path or minimum. Eight random cases were searched again, harder and from another seed: seven gave the same within 2 meV, and one a top 16% higher. In cells 1.8 times as large, three cases on graphene and h-BN had tops and wells within 7%. The other functionals are at the main one's lattice constant, so part of their spread is strain. In graphene and h-BN, RPBE gains about 0.8 eV for each Å by which the sheet's bonds lengthen in all, which can be most of a low barrier, and rev-vdW-DF2 a third of that. On the chalcogenides that turns the relaxations' noise into up to 0.01 eV, or all of helium's well. ", "definitions": "Energies count from the free, relaxed gas and the empty sheet, unless they say otherwise. The path runs from above the sheet to below it. A height is that of the gas's centre of mass over the sheet's middle plane, as that lies about the opening. A well is a minimum in which the gas is whole, and none of its atoms lies within 1.2 times their covalent radii's sum of one of the sheet's. A minimum that fails that test counts as bonded, but for a noble gas's. The energy that is simply called the well's is that of the lowest before the path's first hump, or where the faces are alike, of any deeper one after its last, whose mirror image would come first. One within the opening is any between the first and last humps, and can lie outside the sheet. The contacts are the shortest, and the tightest for the atoms' covalent radii, and needn't be whole shells. An element's widening is the mean move, away from the gas and within the sheet's plane, of its atom that is nearest to the gas and any up to 0.3 Å further.", "empty_sheet": {"cell": "W27S54", "lattice_constant_A": 3.175, "faces_are_alike": true, "widest_straight_channel_radius_to_the_nuclei_A": 1.83, "cell_moment_muB": 0, "gap_between_the_cells_levels_at_Γ_eV": {"r²SCAN+rVV10": 1.95, "HSE06+D3(BJ)": 2.32}}, "free_gas": {"moment_muB": 0}, "energies": {"top_over_the_free_gas_eV": {"r²SCAN+rVV10": 5.9, "HSE06+D3(BJ)": 5.97, "rev-vdW-DF2": 5.81, "RPBE+D3(0)": 6.01}, "well_over_the_free_gas_eV": {"r²SCAN+rVV10": -0.011, "HSE06+D3(BJ)": -0.015, "rev-vdW-DF2": -0.024, "RPBE+D3(0)": -0.034}, "well_within_the_opening_over_the_free_gas_eV": {"r²SCAN+rVV10": 5.8, "HSE06+D3(BJ)": 5.87, "rev-vdW-DF2": 5.73, "RPBE+D3(0)": 5.93}, "top_over_the_well_eV": {"r²SCAN+rVV10": 5.91, "HSE06+D3(BJ)": 5.99, "rev-vdW-DF2": 5.83, "RPBE+D3(0)": 6.05}, "top_over_the_well_within_the_opening_eV": {"r²SCAN+rVV10": 0.098, "HSE06+D3(BJ)": 0.1, "rev-vdW-DF2": 0.082, "RPBE+D3(0)": 0.078}}, "agreement": {"top_over_the_free_gas": "The 4 functionals span 0.20 eV (3% of r²SCAN+rVV10's value), and agree on the sign.", "well_over_the_free_gas": "The 4 functionals span 0.023 eV (209% of r²SCAN+rVV10's value), and agree on the sign."}, "the_gas's_vibrations_per_cm": {"about": "Harmonic, with the sheet held still, and negative where imaginary. Those under about 100 are within the noise.", "at_the_top": [895, 938], "along_the_path": 164}, "what_zero_point_energy_would_add_to_the_top_eV": 0.114, "rates": {"about": "Passages a second through one opening, from the gas at 1 bar, by harmonic transition-state theory with no tunnelling: the prefactor times exp(−top/kT). The prefactor has the ideal gas's free energy, and its vibrations and zero-point energy, free and at the top, with the sheet held still and soft or imaginary modes taken as at least 50 cm⁻¹. It counts one saddle, however many alike there are, and assumes that the opening is empty, so it's rough, by a factor of ten or more. A method whose rate would exceed that at which the gas arrives at the channel is left out.", "at_25_C": {"the_gas's_entropy_J_per_mol_K": 126, "log10_of_arrivals_per_s": 8.9, "log10_of_the_prefactor_per_s": 5.4, "log10_of_the_rate_per_s": {"r²SCAN+rVV10": -94.4, "HSE06+D3(BJ)": -95.5, "rev-vdW-DF2": -92.8, "RPBE+D3(0)": -96.2}, "spread_in_decades": 3.4}, "at_400_C": {"the_gas's_entropy_J_per_mol_K": 143, "log10_of_arrivals_per_s": 8.7, "log10_of_the_prefactor_per_s": 6.0, "log10_of_the_rate_per_s": {"r²SCAN+rVV10": -38.1, "HSE06+D3(BJ)": -38.7, "rev-vdW-DF2": -37.5, "RPBE+D3(0)": -39.0}, "spread_in_decades": 1.5}}, "well_before_the_top": {"height_A": 4.91, "closest_contacts_A": ["He to S 3.81", "He to S 3.81", "He to S 3.84"], "bader_charge_e": 0.0, "largest_move_of_a_sheet_atom_A": 0.0, "cell_moment_muB": 0, "gap_between_the_cells_levels_at_Γ_eV": {"r²SCAN+rVV10": 1.95, "HSE06+D3(BJ)": 2.32}}, "well_within_the_opening": {"height_A": 0.0, "closest_contacts_A": ["He to W 1.69"], "bader_charge_e": -0.09, "widening_A": {"W": 0.24}, "largest_move_of_a_sheet_atom_A": 0.24, "cell_moment_muB": 0, "gap_between_the_cells_levels_at_Γ_eV": {"r²SCAN+rVV10": 0.89, "HSE06+D3(BJ)": 1.35}}, "top_of_the_path": {"height_A": 0.52, "closest_contacts_A": ["He to W 1.73"], "bader_charge_e": -0.1, "widening_A": {"W": 0.17}, "largest_move_of_a_sheet_atom_A": 0.19, "cell_moment_muB": 0, "gap_between_the_cells_levels_at_Γ_eV": {"r²SCAN+rVV10": 0.85, "HSE06+D3(BJ)": 1.32}, "energy_of_deforming_the_sheet_alone_eV": 1.18}, "path": {"about": "In r²SCAN+rVV10 on the quicker settings and the coarser mesh, with the smearing's entropy. Here energies count from the first image, in which the gas is already near the sheet, at about -0.01 eV from the free gas. The images include the saddles that were climbed. The others are only roughly relaxed, on springs, and can lie a few per cent over those. Of two humps that mirror each other only one was climbed. ", "images_height_A": [4.56, 4.05, 3.57, 3.03, 2.52, 2.01, 1.49, 0.98, 0.52, -0.01, -0.52, -1.0, -1.51, -2.03, -2.54, -3.05, -3.58, -4.05, -4.56], "images_eV": [0.0, 0.03, 0.14, 0.51, 1.24, 2.42, 3.91, 5.27, 5.84, 5.79, 5.84, 5.22, 3.86, 2.37, 1.21, 0.49, 0.14, 0.03, 0.0], "saddles": [{"height_A": 0.52, "eV": 5.84}, {"height_A": -0.52, "eV": 5.84}], "other_paths_tops_eV": [5.84]}, "structures": {"about": "Cartesian positions in Å, from r²SCAN+rVV10, of the guest and then of 24 of the sheet's atoms about its way.", "cell": [[14.286, 8.248, 0.0], [-14.286, 8.248, 0.0], [0.0, 0.0, 17.0]], "empty": ["W 3.17 1.83 0.00", "W 0.00 1.83 0.00", "S 1.59 0.92 1.56", "S 1.59 0.92 -1.56", "S 0.00 3.67 1.56", "S 0.00 3.67 -1.56", "W -3.17 -3.67 0.00", "S -1.59 -4.58 1.56", "S -1.59 -4.58 -1.56", "W 0.00 -3.67 0.00", "W -1.59 -0.92 0.00", "S 0.00 -1.83 1.56", "S 0.00 -1.83 -1.56", "W 1.59 -0.92 0.00", "S 3.17 -1.83 1.56", "S 3.17 -1.83 -1.56", "W -4.76 -0.92 0.00", "S -3.17 -1.83 1.56", "S -3.17 -1.83 -1.56", "S -4.76 0.92 1.56", "S -4.76 0.92 -1.56", "W -3.17 1.83 0.00", "S -1.59 0.92 1.56", "S -1.59 0.92 -1.56"], "well_before_the_top": ["He -0.03 -0.03 4.91", "W 3.17 1.83 0.00", "W 0.00 1.83 0.00", "S 1.59 0.92 1.56", "S 1.59 0.92 -1.56", "S 0.00 3.67 1.56", "S 0.00 3.67 -1.56", "W -3.17 -3.67 0.00", "S -1.59 -4.58 1.56", "S -1.59 -4.58 -1.56", "W 0.00 -3.67 0.00", "W -1.59 -0.92 0.00", "S 0.00 -1.83 1.56", "S 0.00 -1.83 -1.56", "W 1.59 -0.92 0.00", "S 3.17 -1.83 1.56", "S 3.17 -1.83 -1.56", "W -4.76 -0.92 0.00", "S -3.17 -1.83 1.56", "S -3.17 -1.83 -1.56", "S -4.76 0.92 1.56", "S -4.76 0.92 -1.56", "W -3.17 1.83 0.00", "S -1.59 0.92 1.56", "S -1.59 0.92 -1.56"], "well_within_the_opening": ["He -0.33 -0.19 0.00", "W 3.19 1.84 0.00", "W 0.08 2.00 0.00", "S 1.62 0.94 1.54", "S 1.62 0.94 -1.54", "S 0.01 3.74 1.60", "S 0.01 3.74 -1.60", "W -3.21 -3.68 0.00", "S -1.59 -4.59 1.56", "S -1.59 -4.59 -1.56", "W 0.01 -3.70 0.00", "W -1.79 -1.04 0.00", "S 0.00 -1.86 1.54", "S 0.00 -1.86 -1.54", "W 1.77 -0.93 0.00", "S 3.24 -1.86 1.60", "S 3.24 -1.87 -1.60", "W -4.79 -0.93 0.00", "S -3.28 -1.89 1.61", "S -3.28 -1.89 -1.61", "S -4.77 0.91 1.56", "S -4.77 0.92 -1.56", "W -3.20 1.86 0.00", "S -1.61 0.93 1.54", "S -1.61 0.93 -1.54"], "top_of_the_path": ["He -0.30 -0.18 0.57", "W 3.18 1.84 0.01", "W 0.04 2.01 0.04", "S 1.61 0.93 1.57", "S 1.58 0.92 -1.49", "S 0.00 3.78 1.60", "S 0.00 3.73 -1.59", "W -3.20 -3.68 0.02", "S -1.59 -4.61 1.56", "S -1.60 -4.57 -1.56", "W 0.02 -3.72 0.01", "W -1.74 -1.00 0.07", "S 0.05 -1.98 1.63", "S -0.02 -1.81 -1.46", "W 1.76 -0.97 0.04", "S 3.27 -1.89 1.60", "S 3.23 -1.86 -1.59", "W -4.78 -0.93 0.02", "S -3.26 -1.88 1.64", "S -3.23 -1.87 -1.55", "S -4.79 0.93 1.56", "S -4.76 0.91 -1.56", "W -3.21 1.87 0.01", "S -1.69 1.04 1.63", "S -1.58 0.89 -1.46"]}, "run_times": ["r²SCAN+rVV10 relaxations of the perfect sheet's unit in VASP, at eight lattice constants (3 atoms): 508 s on 32 vCPUs (AMD EPYC).", "r²SCAN+rVV10 relaxation in VASP, with any trials of other spin states, 5 runs (81 to 82 atoms): 286 to 1,022 s each on 32 vCPUs (AMD EPYC, Intel Xeon).", "a search for resting places and paths, by the learned potential PET-MAD-S 1.6 (82 atoms): 421 s on 8 vCPUs (AMD EPYC).", "r²SCAN+rVV10 relaxation of one image across its path, in VASP, 40 runs (82 atoms): 416 to 3,511 s each on 16 vCPUs (AMD EPYC, Intel Xeon).", "r²SCAN+rVV10 search for a saddle in VASP, with the guest's vibrations and any trials of other spin states there, 3 runs (82 atoms): 4,945 to 9,438 s each on 32 vCPUs (AMD EPYC, Intel Xeon).", "single points in VASP, with any trials of other spin states, by r²SCAN+rVV10, rev-vdW-DF2, RPBE+D3(0), 4 runs (81 to 82 atoms): 2,838 to 6,852 s each on 16 vCPUs (AMD EPYC).", "single points in VASP, with any trials of other spin states, by r²SCAN+rVV10, HSE06+D3(BJ), 4 runs (81 to 82 atoms): 1,791 to 7,425 s each on 32 vCPUs (AMD EPYC, Intel Xeon).", "single points in VASP, with any trials of other spin states, by r²SCAN+rVV10, HSE06+D3(BJ), 4 runs (1 atoms): 77 to 237 s each on 8 vCPUs (AMD EPYC).", "single points in VASP, with any trials of other spin states, by r²SCAN+rVV10 (81 atoms): 924 s on 16 vCPUs (AMD EPYC).", "single points in VASP, with any trials of other spin states, by r²SCAN+rVV10, rev-vdW-DF2, RPBE+D3(0) (1 atoms): 313 s on 8 vCPUs (AMD EPYC).", "single points in VASP, with any trials of other spin states, by r²SCAN+rVV10 (1 atoms): 49 s on 8 vCPUs (AMD EPYC)."]}